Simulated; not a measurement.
{"formula": "LiUBr6", "space_group": "C2/c", "property": "effective masses", "method": {"name": "r²SCAN+rVV10 without spin–orbit coupling or phonons, as the bare bands' conductivity masses, averaged over each edge's carriers at 300 K", "program": "The DFT code and BoltzTraP2 26.3.1"}, "notes": ["The layers lie in the ab plane.", "A carrier's mass is the harmonic mean over directions.", "The distance to the next band is the least at one k-point, among the states within 0.1 eV of the edge.", "The moments are held in their order, which a real crystal may have lost at 300 K. Another order, even of nearly the same energy, can halve or double a heavy mass.", "Values are capped at 50 mₑ. A heavier mass is only rough, and the interpolation's noise can make it far too light.", "In reality an actinide's 5f bands are much changed by spin–orbit coupling and by correlation, which are left out, so the figures for any edge that is made of them are only a rough guide.", "Coordinates of k are in the reciprocal axes of the conventional cell.", "The remaining notes are on the crystal's structure and ground state.", "A partly filled 5f shell has several states in r²SCAN, and a calculation can end in one that is up to 0.1 eV per atom above the lowest, with another gap and another ranking of the magnetic orders.", "The ground state's moments on uranium are the spins alone, without the orbital moments that spin–orbit coupling brings. The real moments on uranium, and their order, may be quite different, or they may vanish.", "r²SCAN puts the filled 5f levels of uranium too high and the empty ones too low, so the real gap may be much wider than r²SCAN's, as it was by 1.5 to 2 eV in our tests of three dioxides.", "With spin–orbit coupling a gap in r²SCAN+rVV10 is usually too narrow, so it needn't be nearer the real one than the gap without.", "r²SCAN+rVV10 can choose the wrong magnetic order, or give one to a crystal that really has none."], "caution": "Some of these results are doubtful; see the notes after them.", "values": {"electron_mass_mₑ": 26, "electron_masses_by_direction_mₑ": {"along a": 17, "along b": 18, "normal to the ab plane": "over 50"}, "electron_mass_within_layers_mₑ": 18, "electron_density_of_states_mass_mₑ": 22, "effective_density_of_conduction_states_at_300_K_per_cm3": 2.5e+21, "conduction_bottom_at": "zone-boundary point k = (0.5, 0.5, 0)", "distance_to_the_next_conduction_band_of_its_spin_eV": 0.0, "hole_mass_mₑ": "over 50", "hole_masses_by_direction_mₑ": {"at 7° from c": "over 50", "at 7° from the normal to the bc plane": "over 50", "along b": "over 50"}, "hole_mass_within_layers_mₑ": "over 50", "hole_density_of_states_mass_mₑ": 29, "effective_density_of_valence_states_at_300_K_per_cm3": 3.9e+21, "valence_top_at": "zone-boundary point k = (0, 1, 0)", "distance_to_the_next_valence_band_of_its_spin_eV": 0.45}, "structure": {"cell": {"a": 6.74, "b": 11.677, "c": 12.82, "beta": 100.13}, "sites": [["Li", "4e", 0, 0.0838, 0.25], ["U", "4e", 0, 0.417, 0.25], ["Br", "8f", 0.1162, 0.2529, 0.1263], ["Br", "8f", 0.1275, 0.4209, 0.6286], ["Br", "8f", 0.1329, 0.0796, 0.6269]], "relaxed_in": "r²SCAN+rVV10", "starting_structure": "a guess, made by putting other elements into another crystal's structure, and relaxing or resizing it with learned potentials"}, "ground_state": {"method": "r²SCAN+rVV10", "program": "dft", "energy_above_hull_meV_per_atom": 0, "magnetic_order": "antiferromagnetic"}, "notes_on_the_results": {"notes": ["Electrons, whose edge lies at the zone-boundary point k = (0.5, 0.5, 0): 17.4 mₑ along a, 17.7 along b and 1000 normal to the ab plane, with a harmonic mean of 26.1. Within the layers the mass runs from 17.4 mₑ along a to 17.7 along b, with a harmonic mean of 17.6. Their density-of-states mass, with all bands and valleys, is 21.5 mₑ. At the edge's own wavevector, the next band of its spin lies 0.04 eV higher. Among the states within 0.1 eV of the edge, that vertical distance falls to zero.", "The valence band comes within 0.02 eV of its top at the zone-boundary point k = (0.5, 0.5, 0) too.", "Holes, whose edge lies at the zone-boundary point k = (0, 1, 0): 18000 mₑ at 7° from c, 36000 at 7° from the normal to the bc plane and 47000 along b, with a harmonic mean of 28000. Within the layers the mass runs from 33000 mₑ along a to 48000 along b, with a harmonic mean of 39000. Their band comes within 0.02 eV of that edge at the zone-boundary point k = (0.5, 0.5, 0), where the gap counts as direct. Their density-of-states mass, with all bands and valleys, is 28.9 mₑ. At the edge's own wavevector, the next band of its spin lies 0.48 eV lower. Among the states within 0.1 eV of the edge, that vertical distance falls to about 0.45 eV.", "HSE06 puts the valence top near k = (0.67, 0, −0.5), so the holes' masses may differ from these.", "The gap of these bands, 1.62 eV, is well under HSE06's, 2.94, so their edges may be other states than the real ones, or have other shapes.", "The interpolation failed our checks on a uniform k-mesh of 108 points, so these masses are from one of 300, with any finer points near the band edges."], "on_the_method": {"known_error": "We have no test on magnets or on bands as narrow as its electrons' and holes', whose masses depend strongly on the functional, and whose real carriers often hop as small polarons."}}, "run_times": {"this_property": ["r²SCAN+rVV10 single point with band energies, 12 runs (16 atoms, 105 k-points, spin-polarised): from 17 s (bands at 1 k-point) to 1.8 min (bands at 308 k-points) on 16 vCPUs (AMD EPYC), summing to 12 min.", "BoltzTraP2, band interpolation and Boltzmann transport, 2 runs (16 atoms, 24 bands): 6 s (53 irreducible k-points) and 11 s (855 irreducible k-points) on 4 vCPUs.", "Together these used 3.3 vCPU-hours."]}}